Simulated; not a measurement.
{"molecule": "BeI2", "what": "The cross section and rate for the ionisation of beryllium diiodide by electrons, with its polarisability, in the gas", "formula": "BeI2", "about": "Each species is calculated as one molecule in vacuum, in its lowest form found. Molecules are chosen to fill series, and some have never been made.", "series": ["The ions of MI2, in the gas", "The ions of BeX2, in the gas"], "method": {"structure": "The lowest form found of the neutral, a singlet, from starts that the learned potential OrbMol-v2 proposed. It was relaxed in ωB97X-D3(BJ), in PySCF.", "cross_section": "The binary-encounter-Bethe (BEB) model of Kim and Rudd (Phys. Rev. A 50, 3954), a formula with no fitted constant, on the binding and kinetic energies of Hartree–Fock orbitals from PySCF 2.15.1. Those are in def2-TZVP. The level with the largest share (92%) of the orbital that ωB97X-D3(BJ)'s ion lacks is moved to ωB97M-V's vertical ionisation energy, as is any that lies above that, and the others keep Hartree–Fock's energies, which are often too deep. The rates depend strongly on those levels, so they're rougher than the peak. It's the total over all the ions that a collision gives, but leaves out excitation followed by autoionisation. Orbitals of like energies are listed together. Atoms beyond Ne have that basis uncontracted, and SBKJC core potentials, after Huo and Kim (Chem. Phys. Lett. 319, 576). Ionisation from those cores is left out.", "on_G₀W₀'s_levels": "The same sum, on ωB97X-D3(BJ)'s orbitals in that basis, with their binding energies from PySCF's G₀W₀ (density-fitted, by analytic continuation), and with no level moved. Each estimates a band of the photoelectron spectrum, without spin–orbit coupling, though beyond about 20 eV a real band often breaks up into satellites. Levels that DFT puts deeper than 40 eV only keep DFT's energies, and are marked so. A level's make-up is Löwdin's, in the free atoms' orbitals.", "dipole_and_polarisability": "ωB97M-V without its VV10 term, in PySCF, with all electrons in x2c-TZVPPall and diffuse functions. The polarisability is the electronic part alone, from the dipole in small static fields."}, "checks_against_measurements": ["On 13 measured peak cross sections of main-group molecules (etchants, CO2 and halides of Si, Ga, Ge and Sn), BEB on Hartree–Fock's levels is off by a mean of 1.54 Å² (20.6%), and it misses the limits that were set beforehand (20% in values, 50% in their differences, and 85% of those with the right sign). Its mean signed error is -9.8%, and its largest is 3.71 Å². Its differences between related molecules are 38% off, and 10 of the 11 that are clearly not zero have the right sign. On those 13, BEB on G₀W₀'s levels is off by 22.7%, and misses the limits too. On 7 more (alcohols, oxides of nitrogen and C2H2), which are too few to judge, the two are off by 12.5% and 20.6%, or 16.1% and 19.5% with a rough value for SiMe4.", "The rates, and the cross sections away from the peak, aren't checked.", "On 240 measured photoelectron bands up to 20 eV, of 50 small closed-shell molecules with no metal (matched in order), G₀W₀ is off by a mean of 0.24 eV (1.6%) and at most 1.0 eV, which passes the limit of 3% that was set beforehand. On 58 measured first bands of closed shells, many with heavy atoms, G₀W₀ is off by a mean of 0.15 eV (1.3%) and at most 0.5 eV, which passes the limit of 3% that was set beforehand. Radicals' aren't checked.", "On 16 measured polarisabilities (of hydrides, halides, three metallocenes and OsO4), ωB97M-V is off by a mean of 0.31 Å³ (3.6%), which passes the limit of 6% that was set beforehand, as do its trends. It had no case like this one, so this counts as unchecked."], "vertical_ionisation_energy_eV": {"ωB97M-V": 9.88, "PBE0-D3(BJ)": 9.56, "r²SCAN-D4": 9.44, "B2GP-PLYP-D3(BJ)": 9.73, "CCSD(T)": 9.89}, "Hartree–Fock_orbitals_[binding_eV,kinetic_eV,electrons]": [[10.4, 12.9, 4, "moved to the ionisation energy"], [11.0, 12.0, 4], [12.3, 14.8, 2], [13.3, 15.8, 2], [24.6, 10.5, 4], [129.9, 184.2, 2]], "BEB_cross_section_Å²": {"10 eV": 0.0489, "12 eV": 1.23, "15 eV": 3.79, "20 eV": 7.13, "30 eV": 10.6, "50 eV": 12.3, "70 eV": 12.0, "100 eV": 10.9, "200 eV": 7.78, "500 eV": 4.23, "1000 eV": 2.49}, "its_peak": {"eV": 53, "Å²": 12.3}, "BEB_rate_coefficient_for_Maxwellian_electrons_m³_per_s": {"kT = 2 eV": {"value": 6.1e-16, "with_the_methods'_highest_and_lowest_ionisation_energies": [6.1e-16, 7.4e-16]}, "kT = 3 eV": {"value": 4.6e-15, "with_the_methods'_highest_and_lowest_ionisation_energies": [4.6e-15, 5.2e-15]}, "kT = 5 eV": {"value": 2.6e-14, "with_the_methods'_highest_and_lowest_ionisation_energies": [2.6e-14, 2.8e-14]}, "kT = 10 eV": {"value": 1.1e-13, "with_the_methods'_highest_and_lowest_ionisation_energies": [1.1e-13, 1.2e-13]}}, "on_G₀W₀'s_levels": {"G₀W₀_levels_[binding_eV,kinetic_eV,electrons,make-up]": [[10.2, 13.2, 4, "100% I 5p"], [10.8, 12.2, 4, "96% I 5p"], [11.9, 15.0, 2, "93% I 5p"], [12.8, 16.3, 2, "73% I 5p"], [21.4, 10.8, 4, "92% I 5s"], [114.9, 183.8, 2, "100% Be 1s", "DFT's"]], "BEB_cross_section_Å²": {"12 eV": 1.13, "15 eV": 3.79, "20 eV": 7.15, "30 eV": 10.8, "50 eV": 12.6, "70 eV": 12.3, "100 eV": 11.2, "200 eV": 8.0, "500 eV": 4.35, "1000 eV": 2.55}, "its_peak": {"eV": 53, "Å²": 12.7}, "BEB_rate_coefficient_for_Maxwellian_electrons_m³_per_s": {"kT = 2 eV": 5.8e-16, "kT = 3 eV": 4.5e-15, "kT = 5 eV": 2.6e-14, "kT = 10 eV": 1.1e-13}, "agreement": "Its first level, at 10.23 eV, is within 1% of ωB97M-V's vertical ionisation energy without its spin–orbit shift. Its peak is 3% above that on Hartree–Fock's levels, and its rate at kT = 3 eV is 2% below theirs."}, "in_ωB97M-V": {"dipole_moment_D": 0.0, "mean_polarisability_Å³": 12.6}, "atoms_in_ωB97X-D3(BJ)_Å": "Be 0.000 0.000 0.000; I 2.018 -0.180 0.739; I -2.018 0.180 -0.739", "run_times": ["ωB97X-D3(BJ) relaxations of a neutral species, with its vibrations, and its single points in four functionals and with spin–orbit coupling, and its ions at that structure, its Hartree–Fock orbitals and its dipole in small fields, in PySCF (3 atoms): 124 s on 4 vCPUs (AMD EPYC).", "ωB97X-D3(BJ) single points of a neutral and its cation, with the neutral's Hartree–Fock orbitals and G0W0 levels, in PySCF (3 atoms): 17 s on 4 vCPUs (AMD EPYC)."]}